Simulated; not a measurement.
{"formula": "La2Ru2Ge2C", "space_group": "C2/m", "property": "orbital make-up of the electronic states", "method": {"name": "r²SCAN, with Löwdin's projections of the states", "program": "our DFT code", "known_error": "In our tests on 61 crystals, our DFT code and VASP agreed within 0.05 eV on a centre and 1 point on a share nine times in ten, but another choice of orbitals often changes a share by 10 to 60% of itself, and typically moves a centre by 0.1 eV, or by 0.3 for an early metal's d and 0.7 for a metal's p."}, "notes": ["Our DFT code projects the states on free atoms' orbitals, made orthogonal by Löwdin's method, and our own script averages over energy, so counts and shares are approximate.", "A shell's centre is the mean energy of the middle 80% of its filled states, over all its element's atoms, and its marks are the means around their 10% and 90% points. Its count includes its share of the bonds, so a formally empty shell has one too.", "Energies are from the Fermi level, and states are counted down to −12 eV, or −17 for La 5d, Ge 4s, Ge 4p and C 2p. A shell may have gaps between its marks, so its centre is a mean and needn't be a level. Weight in a distant band can pull a mark far out, and the centre too.", "Densities of states are of both spins, and are converged to about 5%, except beside narrow peaks and in dips. Those at the Fermi level are averaged over about 0.1 eV, so beside a steep edge they take in its tail.", "The rest of the states lies in shells that aren't named, such as most elements' outer s, or in no orbital, as between the atoms. Most metals' empty p shells aren't projected on, so their neighbours' counts and shares take in part of that weight.", "The d shell of La is wide enough to take in part of the neighbours' states, so its weight in the filled states and at the Fermi level can be too high.", "The f shell of La is empty in the free atom, so its count is mixed in from other states, and its weight in the filled states and at the Fermi level depends much on the projection."], "values": {"filled_shells": {"La 5d": {"electrons_per_atom": 2.1, "centre_eV": -2.56, "lower_mark_eV": null, "upper_mark_eV": -0.3}, "La 4f": {"electrons_per_atom": 0.2, "centre_eV": -2.0, "lower_mark_eV": -5.8, "upper_mark_eV": -0.2}, "Ru 4d": {"electrons_per_atom": 7.2, "centre_eV": -2.88, "lower_mark_eV": -5.6, "upper_mark_eV": -0.9}, "Ge 4s": {"electrons_per_atom": 1.4, "centre_eV": -8.88, "lower_mark_eV": -9.5, "upper_mark_eV": -5.6}, "Ge 4p": {"electrons_per_atom": 2.8, "centre_eV": -2.85, "lower_mark_eV": -4.5, "upper_mark_eV": -0.9}, "C 2p": {"electrons_per_atom": 2.9, "centre_eV": -4.19, "lower_mark_eV": -5.2, "upper_mark_eV": -1.7}}, "states_at_the_fermi_level_per_eV_per_atom": 0.53, "mean_states_per_eV_per_atom_in_ranges_from_the_fermi_level": {"−1.5 to 0 eV": 0.6, "−0.3 to 0 eV": 0.59, "0 to 0.3 eV": 0.37, "0 to 1.5 eV": 0.53}, "shares_at_the_fermi_level_percent": {"La 5d": 36, "Ru 4d": 33, "Ge 4p": 15, "C 2p": 4, "La 4f": 4, "Ge 4s": 1, "the rest": 6}, "states_at_the_fermi_level_per_eV_per_atom_of_its_element": {"La 5d": 0.66, "La 4f": 0.079, "Ru 4d": 0.61, "Ge 4s": 0.028, "Ge 4p": 0.27, "C 2p": 0.17}}, "structure": {"cell": {"a": 11.41, "b": 4.207, "c": 7.26, "beta": 127.35}, "sites": [["La", "4i", 0.4427, 0, 0.7015], ["Ru", "4i", 0.1907, 0, 0.0808], ["Ge", "4i", 0.1777, 0, 0.7275], ["C", "2a", 0, 0, 0]], "relaxed_in": "r²SCAN", "starting_structure": "a calculated one, made by putting other elements into a structure from the Materials Project or the Crystallography Open Database and relaxing it with the learned potential PET-OMat"}, "ground_state": {"method": "r²SCAN", "program": "our DFT code", "energy_above_hull_meV_per_atom": 0, "magnetic_order": "none"}, "notes_on_the_results": {"notes": ["Part of La 5d lies far down, among the s bands, which pull its lower mark down to −8.0 eV, so that isn't given as a value.", "Within 1.5 eV of the Fermi level the density of states, per eV and atom and averaged over about 0.1 eV, is highest (0.82) at −1.10 eV. Within 1.5 eV of the Fermi level it is lowest (0.35) at +0.20 eV."]}, "run_times": {"this_property": ["Our DFT code, r²SCAN single point with density of states (7 atoms, 10×10×10 k-mesh, 18×18×18 k-mesh for the density of states): 55 s on 16 vCPUs (AMD EPYC)."]}}